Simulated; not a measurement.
{"formula": "ScUCl6", "space_group": "C2/m", "property": "magnetic ground state among collinear orders", "method": {"name": "r²SCAN+rVV10", "program": "dft", "known_error": "On compounds of Ce, Yb and the actinides in our tests, it told rightly whether a magnet has a net moment or is an antiferromagnet in 29 of 41, and gave moments to 30 of 43 that have no magnetic order. Its competing phases and elements may have used any of our builds. Put on one zero, their energies agreed within 0.13 meV per atom in nine of ten, but about one magnetic run in fifty ended in another state."}, "notes": ["The moments are spins alone, and a site's is that within a sphere whose radius is about 0.4 of its atom's shortest bond.", "The values with spin–orbit coupling rest on a further run, with no atom moved and the spins started along c. All the others leave it out. A small change in an actinide's spin doesn't show that the coupling matters little.", "A partly filled 5f shell has several states in r²SCAN, and a calculation can end in one that is up to 0.1 eV per atom above the lowest, with another gap and another ranking of the magnetic orders. In our tests against measurement, r²SCAN bound uranium's fluorides and chlorides too strongly, by 0.06 to 0.24 eV per atom, and most at its highest valences.", "The moments on uranium are the spins alone, without the orbital moment, which opposes the spin and is usually as large or larger. The real moments on uranium, and their order, may be quite different, or they may vanish.", "The fillings of the 5f orbitals in these states weren't compared, so some of the difference between them may not be a coupling of the spins.", "r²SCAN puts the filled 5f levels of uranium too high and the empty ones too low, so the real gap may be much wider than r²SCAN's, as it was by 1.5 to 2 eV in our tests of three dioxides.", "With spin–orbit coupling a gap in r²SCAN+rVV10 is usually too narrow, so it needn't be nearer the real one than the gap without."], "caution": "Some of these results are doubtful; see the notes after them.", "values": {"magnetic_order": "antiferromagnetic", "kind_of_order_is_decided_in_this_method": true, "net_moment_μB_per_formula_unit": 0.0, "site_moments_μB": {"U": [2.65, -2.65]}, "with_spin_orbit": {"sizes_of_spin_moments_μB": {"U": 2.53}}, "without_it_on_the_same_k_points": {"sizes_of_spin_moments_μB": {"U": 2.65}}, "list_of_orders": [{"order": "the ground state's order (spins opposed in half of the U–U pairs at 6.31 Å and all at 6.49 Å)", "energy_meV_per_magnetic_atom": -32}, {"order": "spins opposed in half of the U–U pairs at 6.31 Å and none at 6.49 Å", "energy_meV_per_magnetic_atom": -32}, {"order": "parallel spins", "energy_meV_per_magnetic_atom": 0}, {"order": "spins opposed in none of the U–U pairs at 6.31 Å and all at 6.49 Å", "energy_meV_per_magnetic_atom": 0.6}, {"order": "spins opposed in all of the U–U pairs at 6.31 Å and all at 6.49 Å", "energy_meV_per_magnetic_atom": 0.9}]}, "structure": {"cell": {"a": 6.564, "b": 10.783, "c": 6.485, "beta": 106.06}, "sites": [["Sc", "2a", 0, 0, 0], ["U", "2d", 0, 0.5, 0.5], ["Cl", "4i", 0.2506, 0, 0.7745], ["Cl", "8j", 0.2185, 0.1618, 0.2366]], "relaxed_in": "r²SCAN+rVV10", "starting_structure": "a calculated one from the Alexandria database"}, "ground_state": {"method": "r²SCAN+rVV10", "program": "dft", "energy_above_hull_meV_per_atom": 89}, "notes_on_the_results": {"notes": ["By their coarse meshes of k-points, the list's energies can be several meV off.", "Spins are opposed in half of the U–U pairs at 6.31 Å and in all at 6.49 Å. The spins form alternating (1 1 −1) layers, 4.7 Å apart. With its spins parallel, the net moment is 3.00 μB per formula unit, which counts the spin outside the spheres too.", "This is the lowest state found from 11 collinear starts. The list's distances and energies, per U, are from rougher runs with fewer k-points, on the structure relaxed from parallel spins. With the two compared states relaxed and with the full k-points, this state lies 31 meV per U below parallel spins. The list leaves out further states, from +1.6 up."]}}